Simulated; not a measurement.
{"step": "ScCp2Cl* → Sc(cyclo[CCHCHCHCH])CpCl* + H*", "covered_by": "CH3*, 14 in the cell, or 6.9 a nm²", "abbreviations": {"Cp": "cyclopentadienyl, C5H5"}, "face": "Al₃Sc(111)", "about": "Part of a network of reactions for the thermal atomic layer deposition of Al3Sc on itself. The slab was cut from the crystal at rev-vdW-DF2's lattice (a = 4.094 Å), and is 7.3 Å thick, with its lowest 50% of atoms held and Al and Sc outermost. In rev-vdW-DF2 it had the lowest surface energy of 9 endings of 5 low-index faces that aren't polar, each in its smallest cell, at chemical potentials midway between those of the film's equilibria with its two neighbouring solids. In rev-vdW-DF2's tests of this slab with Cl, CO and an adatom, a finer k-mesh than the energies' moved an energy of adsorption by up to 0.03 eV (2.3%), a wider cell (where the site was the same) by 0.04 eV (2.8%), and more held layers by 0.11 eV (7.6%), where the percentages are of those energies' mean size.", "method": "Plane-wave PAW DFT in our DFT code. rev-vdW-DF2 made the structures and vibrations, from starts that learned potentials proposed, and r²SCAN+rVV10, optB88-vdW and RPBE are single points on those structures. optB88-vdW is close kin to rev-vdW-DF2, so their agreement shows little. RPBE has no dispersion, so it binds large fragments too weakly, to the slab and to each other. A star marks what is adsorbed. Energies are electronic, with no zero-point energy unless they say so. PET-MAD ran with D3 dispersion. The slab is Al84Sc28, with its lowest 56 atoms held, in a cell of 2.03 nm² by 27.5 Å, with a dipole correction. Its k-mesh is 2×2 shifted for structures and 2×2 shifted for energies, which are extrapolated from a Gaussian smearing of 0.2 eV. Each energy had a search for lower electronic states. rev-vdW-DF2's also tested for a magnet, and the other methods have spin only where it found one. In a bond or a structure the slab's atoms are marked (s) and the layer's (l), and z is from the slab's highest atom under the layer alone. Atoms count as bonded within 1.22 times the sum of their covalent radii plus 0.1 Å, and hollows of different stacking aren't told apart. Wavenumbers are with the slab held still, so by the reduced mass the stretch of a bond to one of its atoms is too low, by up to about half where that atom is much the lighter. The layer is held still too, so the stretch of a heavy atom's bond to one of its light atoms can be several times too low. The layer's copies are spectators, and whatever the equation names is added to them. Every structure has that same count, which stay whole on the slab but are arranged anew, and its energy is taken against the layer alone, as its own search arranged it, which needn't be the lowest way. What is added can squeeze the spectators into the rest of a small cell, which can cost more than on a wide face at this coverage. Only a metal atom that is added, bare or in a complex, may bond to spectators, and not if one of its ligands is their like. Any other bond to one counts as another species, and so as another step. Whether such a layer would form, or last at a process's temperature, isn't tested here. Each reactant and product is at its lowest found, in a cell of its own with the whole layer. But ScCp2Cl* was sought by landing the free molecule, so a lower form may lie behind a barrier. A path may pass through such a form, and the values still count from the given one.", "the_layer_alone_in_rev-vdW-DF2": {"copies_by_their_bonds": {"C to 1 Al and 1 Sc": 14}}, "search": "The learned potential PET-MAD began 18 scans and 40 guesses with the bonds half made, tried tops in 96 further arrangements of the spectators, and refined the lowest. Another search began from a low pose of ScCp2Cl* that DFT had relaxed. DFT tried only the lowest few paths, and a lower one may exist. Moves between sites, of the spectators too, are taken to be faster than the step.", "known_errors": ["Against 15 barriers of small molecules on Ru, Rh, Ir and NiAl, derived from measurements (three are those of functionals that match molecular beams, one of them RPBE), the mean absolute error was 0.41 eV (46% of the mean size) in rev-vdW-DF2, 0.50 (55%) in r²SCAN+rVV10, 0.35 (39%) in optB88-vdW and 0.16 (18%) in RPBE. On average rev-vdW-DF2 put the 7 from the gas 0.56 eV (77%) too low, the 5 splittings on the surface 0.29 eV (31%) too low and the 3 recombinations 0.28 eV (22%) too high. In rev-vdW-DF2, 29 differences between them of over 0.2 eV (0.87 on average) were 58% off, and 86% had the right sign. So rev-vdW-DF2 missed our pass mark (0.2 eV and 25%, with differences under 50% off and 85% right in sign). RPBE met it. Trends between faces are barely tested. No measured case had a halogen, a precursor or a large ligand, or was on Mo or a silicide.", "In all 26 whole reactions that were checked against tabulated enthalpies (of metal halides, carbonyls and RuO₄), all four methods put the way from the gaseous precursor to the film too far uphill, by a mean 1.6 to 1.9 eV a molecule (47% to 57% of the mean size). Their spread doesn't show this error, and how it's shared among the steps is unknown.", "That check is of clean faces. Among spectators only two values were checked, water's binding among O on Ru and CO's barrier to burning among O on Rh (with 0.44 of a layer, against the measured 0.5), and the mean absolute error was 0.18 eV (20% of the mean size) in rev-vdW-DF2, 0.33 (37%) in r²SCAN+rVV10, 0.18 (21%) in optB88-vdW and 0.27 (30%) in RPBE. These are too few for a pass.", "A lower arrangement may exist. A fragment that is no step's reactant has seldom had such a start.", "Of 161 random states and tops on covered faces, a search twice as long from another seed found one lower by over 0.1 eV for 29 (18%), by 1.12 eV at most, and only a higher one for 25. It found one for 1 of the 2 that had none.", "In 14 random cases with no spin in the narrower cells, VASP's r²SCAN+rVV10 gave the saddles' heights over their two ends within 0.008 eV of this program's on average (1.0% of their mean size), and 0.04 eV at worst."], "outcome": "The top is a saddle that was converged on DFT's forces, with a negative curvature along its mode. DFT relaxations from its two sides gave the structures before and after it. Those could stop at 0.05 eV/Å, so either may be a shelf and no true minimum.", "top_above_the_reactants_eV": {"covered": {"rev-vdW-DF2": 1.84, "r²SCAN+rVV10": 1.91, "optB88-vdW": 1.85, "RPBE": 2.25, "range": "0.41 eV, 21% of their mean size (0.07 eV without RPBE)"}, "clean": {"rev-vdW-DF2": 0.59, "r²SCAN+rVV10": 0.58, "optB88-vdW": 0.68, "RPBE": 1.12}}, "top_above_the_free_molecule_eV": {"covered": {"rev-vdW-DF2": 1.06, "r²SCAN+rVV10": 1.07, "optB88-vdW": 0.85, "RPBE": 2.78, "range": "1.93 eV, 134% of their mean size (0.22 eV without RPBE)", "signs": "agree"}, "clean": {"rev-vdW-DF2": -0.81, "r²SCAN+rVV10": -0.83, "optB88-vdW": -0.83, "RPBE": 0.96}}, "rise_of_the_top_from_the_clean_face_eV": {"rev-vdW-DF2": 1.87, "r²SCAN+rVV10": 1.9, "optB88-vdW": 1.68, "RPBE": 1.82, "range": "0.22 eV, 12% of their mean size (0.22 eV without RPBE)", "signs": "agree"}, "rates": {"about": "By transition-state theory, at kT/h over the highest in free energy of the top and the two sides, with no tunnelling, diffusion or count of equivalent paths. Where two fragments meet, a constant is per site, and is to be multiplied by both coverages. The adsorbate's atoms vibrate harmonically on a rigid slab, with imaginary modes and those under 50 cm⁻¹ raised to that, which understates the entropy of what is loosely bound. They leave out the layer's own vibrations and the entropy of its arrangements. The products apart have no energy here, so no rise to them is counted.", "°C": [200, 300, 400], "forward": {"rev-vdW-DF2_zero_point_change_to_the_top_eV": -0.2, "rev-vdW-DF2_prefactor_over_the_top_at_300_°C_per_s": "3.4e+12", "log10_rate_constant_per_s": {"rev-vdW-DF2": [-4.9, -1.8, 0.4], "r²SCAN+rVV10": [-5.8, -2.5, -0.2], "optB88-vdW": [-5.1, -2.0, 0.2], "RPBE": [-9.4, -5.5, -2.8], "range": [4.5, 3.7, 3.2], "range_without_RPBE": [0.9, 0.7, 0.6]}}, "from_the_gas": {"about": "Of an ideal gas that is trapped at every collision, and then either leaves or takes this step, on 15 sites a nm². It assumes a free way to where the path begins, which may be a ready hole in the layer, so the real chance may be orders of magnitude lower.", "collisions_per_site_and_s_at_10_Pa": [5600.0, 5100.0, 4700.0], "log10_chance_per_collision_if_the_way_in_is_free": {"rev-vdW-DF2": [-15.3, -13.5, -12.1], "r²SCAN+rVV10": [-15.4, -13.6, -12.2], "optB88-vdW": [-13.1, -11.6, -10.5], "RPBE": [-33.6, -28.6, -25.0], "range": [20.5, 17.0, 14.5], "range_without_RPBE": [2.3, 2.0, 1.7]}}}, "in_rev-vdW-DF2": {"apart": {"ScCp2Cl*": "it lies clear of the slab"}, "along_the_path": {"before": {"eV_against_the_top_on_the_structures_mesh": -1.23, "parting_C18–H19_Å": 1.09, "bonded": "Cl to 1 Sc"}, "top": {"eV_against_the_top_on_the_structures_mesh": 0.0, "parting_C18–H19_Å": 1.55, "bonded": "Sc to 1 Sc; C to 1 Sc; H to 1 Al and 1 Sc; Cl to 1 Sc"}, "after": {"eV_against_the_top_on_the_structures_mesh": -0.47, "parting_C18–H19_Å": 2.76, "bonded": "Sc to 1 Sc; C to 1 Sc; H to 2 Al and 1 Sc; Cl to 1 Sc"}}, "at_the_top": {"bonds_to_the_slab_Å": {"Sc1–Sc(s)": [3.53], "C18–Sc(s)": [2.33], "H19–Al(s)": [1.87], "H19–Sc(s)": [1.97], "Cl22–Sc(s)": [2.61]}, "own_bonds_Å": {"Sc1–C2": 2.46, "Sc1–C4": 2.48, "C2–C4": 1.42, "Sc1–C6": 2.48, "C4–C6": 1.42, "Sc1–C8": 2.46, "C6–C8": 1.42, "Sc1–C10": 2.45, "C2–C10": 1.42, "C8–C10": 1.42, "Sc1–C12": 2.49, "Sc1–C14": 2.48, "C12–C14": 1.42, "Sc1–C16": 2.38, "C14–C16": 1.42, "Sc1–C18": 2.32, "C16–C18": 1.44, "Sc1–C20": 2.39, "C12–C20": 1.42, "C18–C20": 1.44, "Sc1–Cl22": 2.51}, "bader_charge_e": -1.11, "bader_charges_e": {"Sc1": 1.69, "C2": -0.14, "C4": -0.17, "C6": -0.14, "C8": -0.15, "C10": -0.17, "C12": -0.14, "C14": -0.16, "C16": -0.18, "C18": -0.47, "C20": -0.2, "Cl22": -0.74}, "work_function_eV": {"the_layer_alone": 3.52, "with_it": 3.31}, "wavenumbers_cm-1": "806i 31 43 46 53 66 96 117 126 146 158 190 239 241 265 301 338 352 436 589 605 607 655 707 766 769 773 781 782 825 831 833 833 837 865 871 876 998 1004 1005 1020 1045 1050 1050 1098 1120 1151 1234 1247 1264 1339 1352 1356 1383 1400 1424 1426 3084 3099 3113 3118 3122 3127 3133 3142 3149", "to_the_nearest_spectators_Å": ["H21–H(l) 2.42", "Cl22–H(l) 2.54", "C20–H(l) 2.55"], "structure_Å": "Sc1 0.00 0.00 4.58; C2 -1.86 -0.37 6.15; H3 -2.57 0.44 6.34; C4 -2.00 -1.35 5.13; H5 -2.82 -1.43 4.42; C6 -0.88 -2.23 5.22; H7 -0.68 -3.08 4.57; C8 -0.05 -1.78 6.28; H9 0.89 -2.23 6.58; C10 -0.66 -0.63 6.85; H11 -0.28 -0.05 7.69; C12 -0.73 2.37 4.79; H13 -1.54 2.69 5.45; C14 0.65 2.33 5.13; H15 1.08 2.62 6.08; C16 1.35 1.87 3.99; H17 2.43 1.69 3.95; C18 0.43 1.57 2.92; H19 0.98 2.04 1.55; C20 -0.87 1.93 3.45; H21 -1.81 1.81 2.92; Cl22 1.76 -1.22 3.27; Sc(s) 0.94 0.11 1.18; Al(s) 1.40 2.61 -0.17; H(l) -3.07 -0.16 2.30; H(l) 1.12 -3.50 2.35; H(l) -0.52 4.20 2.36"}}, "notes": ["ScCp2Cl* is bound differently on the clean face (Cl to 1 Sc), so the two faces' values are of unlike states.", "In RPBE the reactant lies above the free molecule at this structure, so barriers and rates from that state mean little there."], "notes_on_the_results": {"doubts": ["The top, with the layer, moves an atom of the slab by about 1.29 Å, so it doesn't simply lie on the face as that was cut."]}, "run_times": ["a search for a fragment's layers with the learned potential PET-MAD (224 atoms): 5,656 s on 16 vCPUs (AMD EPYC).", "anneals by molecular dynamics, and relaxations with a learned potential, and not DFT (168 atoms): 98 s on one shared H100.", "relaxations with a learned potential, and not DFT (168 atoms): 2 s on one shared H100.", "rev-vdW-DF2 relaxation of a slab in our DFT code, 5 runs (168 atoms): 112 to 639 s each on 16 vCPUs (AMD EPYC, Intel Xeon).", "rev-vdW-DF2 single point on a slab in our DFT code, with a search for lower electronic states, 4 runs (168 to 190 atoms): 73 to 383 s each on 16 vCPUs (AMD EPYC, Intel Xeon).", "a search for a fragment's poses with the learned potential PET-MAD (134 atoms): 1,449 s on 16 vCPUs (Intel Xeon).", "a search for a step's saddles with the learned potential PET-MAD, 3 runs (134 to 190 atoms): 1,583 to 4,099 s each on 16 vCPUs (AMD EPYC, Intel Xeon).", "a search for a fragment's poses among spectators with the learned potential PET-MAD (190 atoms): 894 s on 16 vCPUs (AMD EPYC).", "rev-vdW-DF2 search for a saddle and its ends in our DFT code, with the learned potential PET-MAD choosing the steps, 2 runs (190 atoms): 3,304 to 4,995 s each on 16 vCPUs (Intel Xeon).", "r²SCAN+rVV10 single point on a slab in our DFT code, with a search for lower electronic states, 2 runs (168 to 190 atoms): 270 to 453 s each on 16 vCPUs (Intel Xeon).", "optB88-vdW single point on a slab in our DFT code, with a search for lower electronic states, 2 runs (168 to 190 atoms): 96 to 111 s each on 16 vCPUs (Intel Xeon).", "RPBE single point on a slab in our DFT code, with a search for lower electronic states, 2 runs (168 to 190 atoms): 51 s each on 16 vCPUs (AMD EPYC, Intel Xeon).", "rev-vdW-DF2 force constants of an adsorbate by finite differences in our DFT code, 4 runs (190 atoms): 1,071 to 2,734 s each on 16 vCPUs (Intel Xeon)."]}